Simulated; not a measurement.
{"formula": "Sr(SCN)2", "space_group": "C2/c", "property": "band gap's change with temperature", "method": {"name": "the non-adiabatic theory of Allen, Heine and Cardona, with r²SCAN's electrons and harmonic phonons from displaced atoms in a supercell", "program": "VASP 6.6.1, with our DFT code for the Born charges and the electronic permittivity; UPET 0.3.1 for the learned potentials; phonopy 4.13.0 to test the phonons; and our own scripts for the force constants, the longest polar waves and Fröhlich's estimate", "known_error": "In our tests on tetrahedral group IV, III–V and II–VI semiconductors, 12 slopes near 300 K were typically 12% off measurement, mostly too gentle, and 15 zero-point shifts 40% off (most against the values in Miglio et al., arXiv:2011.12765), mostly too large in size, but other crystals may err far more: in LiH the method missed nearly all of the gap's measured fall from 0 to 300 K."}, "notes": ["Each shift, and each change of the cell, is from the static crystal, whose atoms are at rest. A band edge's shift is positive upward in energy. The edges' wave vectors are the ground state's, and a real or warm crystal may order its valleys otherwise. Excitons, spin–orbit coupling and the phonons' anharmonicity are left out.", "The phonons were calculated in one supercell, of 56 atoms and with one wave vector for its electrons, and interpolated to a mesh of 12×12×10, with a correction for longer polar waves.", "A broadening of the levels by 20 meV leaves the polar phonons' part of the slope unsure by about 20%, and usually too steep.", "Fröhlich's binding, αħω, is what the field of the polar phonons alone would give a carrier at its band edge, and is only for comparison. Its mass is the square of the mean of √m over directions and over the edge's bands, a polar phonon's energy from the edge.", "A band edge's k is in the reciprocal vectors of the cell that is given.", "The remaining notes are on the crystal's structure and ground state.", "The gap in r²SCAN is typically 20 to 30% too narrow, by our tests."], "caution": "Some of these results are doubtful; see the notes after them.", "values": {"slope_at_300_K_meV_per_K": null, "zero_point_shift_meV": null, "shift_at_300_K_meV": null, "change_from_0_to_300_K_meV": null, "band_gap_at_300_K_in_r²SCAN_eV": null, "by_vibrations_at_a_fixed_lattice": {"slope_at_300_K_meV_per_K": -1.6, "zero_point_shift_meV": -416, "shift_at_300_K_meV": -756}, "valence_edge_at_a_fixed_lattice": {"at": "a point near k = (0.67, 0, −0.44)", "slope_at_300_K_meV_per_K": 0.83, "zero_point_shift_meV": 183, "shift_at_300_K_meV": 365}, "conduction_edge_at_a_fixed_lattice": {"at": "a point near k = (0, 0.5, 0)", "slope_at_300_K_meV_per_K": -0.77, "zero_point_shift_meV": -233, "shift_at_300_K_meV": -391}, "frohlich_coupling": {"hole": 5.6, "electron": 5.4}, "frohlich_binding_meV": {"hole": 142, "electron": 136}, "frohlich_mass_m_e": {"hole": 2.1, "electron": 2.0}, "mean_electronic_permittivity": 3.2, "mean_static_permittivity": 6.4, "mean_polar_phonon_meV": 26, "mean_phonon_meV": 56, "rms_displacement_along_one_axis_pm": {"C": {"0 K": 6.8, "300 K": 13.5}, "N": {"0 K": 7.7, "300 K": 15.4}, "S": {"0 K": 7.0, "300 K": 17.3}, "Sr": {"0 K": 4.7, "300 K": 12.3}}}, "structure": {"cell": {"a": 10.012, "b": 6.613, "c": 8.127, "beta": 90.42}, "sites": [["Sr", "4e", 0, 0.095, 0.25], ["C", "8f", 0.1182, 0.3594, 0.8957], ["N", "8f", 0.0592, 0.2187, 0.9467], ["S", "8f", 0.2012, 0.4502, 0.3228]], "relaxed_in": "r²SCAN", "starting_structure": "a measured one from the Crystallography Open Database"}, "ground_state": {"method": "r²SCAN", "program": "our DFT code", "energy_above_hull_meV_per_atom": 144, "band_gap_eV": 4.24, "magnetic_order": "none"}, "notes_on_the_results": {"notes": ["The thermal expansion is left out, since in the learned potential PET-OMAD, which relaxes the structure in place of DFT, some modes change so steeply with strain that the approximation fails by 300 K, as it does near a soft mode or in a very anharmonic crystal.", "Taken at face value it gives a mean linear coefficient of 56.6 × 10⁻⁶/K.", "Without the expansion there are no totals, and the values at a fixed lattice aren't those of a real crystal.", "Halving that mesh moves the shifts at 0 and 300 K by 27 and 2 meV, and the slope by 0.13 meV/K.", "A hole couples so strongly that it may well trap itself, which this theory leaves out.", "Another valley lies close to the conduction edge, and may shift differently.", "The conduction edge's shift was taken 0.10 Å⁻¹ from it, at the nearest point that the sums' meshes hold, which makes it less sure.", "In VASP's runs for the vibrations, the gap between the wave vectors of the ground state's edges is 4.23 eV before any shift."]}, "run_times": {"this_property": ["Our DFT code, r²SCAN single point (14 atoms, 45 k-points): 9 s on 4 vCPUs (AMD EPYC).", "Our DFT code, r²SCAN DFPT permittivity and Born charges with their ground state (14 atoms, 45 k-points, further k-points of its own for the field's response): 9 s on 16 vCPUs (AMD EPYC).", "The learned potential PET-OMAD, relaxation, and quasi-harmonic phonons in supercells (14-atom unit cell): 2.9 min on 4 vCPUs (AMD EPYC).", "Our DFT code, r²SCAN single point with band energies, 6 runs (14 atoms, 45 k-points): from 7 s (bands at 1 k-point) to 12 s (bands at 37 k-points) on 4 vCPUs (AMD EPYC), summing to 59 s."]}}